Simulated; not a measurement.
{"formula": "FeV2O4", "space_group": "I4_1/a", "property": "phonon spectrum", "method": {"name": "harmonic phonons by finite displacements in r²SCAN+U", "program": "The DFT code for the forces and phonopy 4.13 for the dynamical matrices, with our own scripts for the force constants, their interpolation and the sums", "known_error": "In our tests of r²SCAN on magnetic insulators, mostly with a U, the highest optical frequency at Γ, without any longitudinal shift, was typically 1% from the measured one and at worst 35% (17 crystals), and the entropy, which lacks the spins' part, up to 22% too low (4). Those tests had phonopy's usual interpolation, and not this one, which hasn't been tested against measurement. It's least sure for the softest sound waves, which it can make too stiff or too soft, and so for the displacements, above all in layers, chains or molecules."}, "notes": ["The force constants are from frozen waves at 8 distinct wavevectors, on a superlattice that is at least 11 Å across.", "Its magnetic state has less symmetry than its space group, as has any distortion that comes with it, which can split modes, and where it makes two kinds of one named point, the softer is listed.", "The LO–TO splitting is from Born charges and ε∞ found by perturbation theory with PBEsol+U, on the crystal as relaxed in PBEsol+U, with a U of 3.5 eV on Fe and 2.4 eV on V, so the longitudinal modes and the highest frequency are less sure than the rest.", "The sums over the modes are given whether or not the crystal survives to each temperature, and leave out anharmonicity, thermal expansion and the spins' part.", "The forces are those of its calculated ferrimagnetic order at 0 K.", "An instability between the calculated wavevectors could be missed, as could a weak one to a uniform strain.", "The Debye temperature is that of a Debye spectrum with the same mean frequency, and can lie far from the usual one, which rests on the sound waves.", "Wavevectors q are in the reciprocal axes of the conventional cell.", "The remaining notes are on the crystal's structure and ground state.", "A non-collinear magnetic order, of which none was calculated, may be lower.", "In our tests on oxides, the gap in r²SCAN with a U missed measured ones by 0.5 eV on average, and was about as often too wide as too narrow.", "r²SCAN+U can choose the wrong magnetic order, or give one to a crystal that really has none.", "With a U, an order of the d orbitals can distort a crystal far more than it really does."], "caution": "Some of these results are doubtful; see the notes after them.", "values": {"has_imaginary_modes": false, "highest_frequency_cm-1": 668, "optical_frequencies_at_gamma_cm-1": [127, 127, 161, 161, 166, 166, 191, 204, 208, 250, 254, 290, 290, 336, 336, 363, 377, 383, 383, 392, 402, 404, 413, 425, 425, 440, 448, 448, 456, 459, 497, 556, 563, 563, 578, 578, 588, 627, 664], "frequencies_at_zone_boundary_cm-1": {"q = (1/2, 0, 1/2)": [80, 93, 109, 123, 137, 154, 166, 185, 194, 223, 236, 238, 251, 262, 268, 311, 327, 334, 348, 358, 385, 385, 396, 406, 407, 411, 422, 427, 438, 444, 482, 501, 511, 518, 552, 552, 562, 567, 600, 610, 643, 668], "q = (0, 0, 1)": [95, 95, 103, 103, 159, 159, 190, 190, 229, 229, 240, 240, 250, 250, 268, 268, 336, 336, 372, 372, 383, 383, 386, 386, 414, 414, 437, 437, 438, 438, 520, 520, 529, 529, 531, 531, 550, 550, 623, 623, 627, 627], "q = (1/2, 1/2, 0)": [101, 101, 130, 130, 154, 154, 175, 175, 219, 219, 238, 238, 266, 266, 283, 283, 324, 324, 352, 352, 369, 369, 401, 401, 415, 415, 421, 421, 434, 434, 514, 514, 525, 525, 538, 538, 574, 574, 611, 611, 633, 633]}, "dispersion_cm-1": {"(ζ, 0, 0)": {"ζ = 0": [0, 0, 0, 127, 152, 161, 161, 166, 173, 191, 204, 208, 250, 254, 289, 290, 336, 343, 363, 377, 383, 392, 393, 402, 404, 413, 425, 440, 448, 448, 456, 459, 497, 523, 556, 563, 578, 578, 588, 627, 634, 664], "ζ = 1/2*": [71, 97, 116, 135, 151, 152, 168, 179, 201, 208, 212, 242, 250, 270, 294, 302, 321, 332, 349, 352, 385, 395, 396, 405, 410, 410, 424, 428, 434, 437, 494, 503, 507, 533, 543, 550, 561, 565, 608, 619, 631, 658], "ζ = 1": [95, 95, 103, 103, 159, 159, 190, 190, 229, 229, 240, 240, 250, 250, 268, 268, 336, 336, 372, 372, 383, 383, 386, 386, 414, 414, 437, 437, 438, 438, 520, 520, 529, 529, 531, 531, 550, 550, 623, 623, 627, 627]}, "(ζ, ζ, 0)": {"ζ = 0": [0, 0, 0, 127, 152, 161, 161, 166, 173, 191, 204, 208, 250, 254, 289, 290, 336, 343, 363, 377, 383, 392, 393, 402, 404, 413, 425, 440, 448, 448, 456, 459, 497, 523, 556, 563, 578, 578, 588, 627, 634, 664], "ζ = 1/4*": [72, 74, 128, 129, 139, 151, 164, 184, 185, 198, 203, 225, 240, 263, 311, 313, 315, 327, 354, 362, 380, 394, 400, 402, 407, 412, 415, 428, 434, 447, 470, 499, 507, 524, 543, 569, 570, 582, 597, 618, 625, 661], "ζ = 1/2": [101, 101, 130, 130, 154, 154, 175, 175, 219, 219, 238, 238, 266, 266, 283, 283, 324, 324, 352, 352, 369, 369, 401, 401, 415, 415, 421, 421, 434, 434, 514, 514, 525, 525, 538, 538, 574, 574, 611, 611, 633, 633]}, "(0, 0, ζ)": {"ζ = 0": [0, 0, 0, 127, 127, 161, 161, 166, 166, 191, 204, 209, 250, 263, 289, 290, 336, 336, 363, 377, 383, 383, 402, 404, 413, 425, 425, 440, 444, 448, 448, 459, 497, 501, 556, 563, 563, 578, 578, 627, 658, 664], "ζ = 1/2*": [70, 70, 123, 123, 140, 154, 154, 171, 195, 195, 202, 212, 255, 282, 298, 298, 331, 331, 365, 370, 383, 383, 397, 408, 415, 419, 429, 429, 440, 443, 472, 472, 507, 519, 556, 556, 569, 569, 581, 620, 646, 661], "ζ = 1": [95, 95, 103, 103, 159, 159, 190, 190, 229, 229, 240, 240, 250, 250, 268, 268, 336, 336, 372, 372, 383, 383, 386, 386, 414, 414, 437, 437, 438, 438, 520, 520, 529, 529, 531, 531, 550, 550, 623, 623, 627, 627]}}, "density_of_states": {"bin_width_cm-1": 40, "percent_of_modes": [0, 1, 5, 7, 8, 6, 6, 5, 7, 9, 15, 2, 6, 8, 5, 6, 3]}, "mean_frequency_cm-1": 364, "mean_frequency_by_element_cm-1": {"Fe": 184, "V": 289, "O": 447}, "debye_temperature_of_the_mean_frequency_K": 698, "widest_gap_cm-1": 0, "zero_point_energy_meV_per_atom": 67.7, "vibrational_free_energy_meV_per_atom": {"50 K": 68, "100 K": 67, "200 K": 59, "298 K": 45, "600 K": -35, "1000 K": -197}, "vibrational_entropy_J_per_K_mol_atoms": {"50 K": 0.8, "100 K": 3.5, "200 K": 10.7, "298 K": 17.5, "600 K": 32.5, "1000 K": 44.6}, "isochoric_heat_capacity_J_per_K_mol_atoms": {"50 K": 2.0, "100 K": 6.5, "200 K": 14.7, "298 K": 19.0, "600 K": 23.2, "1000 K": 24.3}, "isochoric_specific_heat_at_298_K_J_per_g_K": 0.6, "mean_on_site_force_constant_N_per_m": {"Fe": 142, "V": 301, "O": 204}, "rms_displacement_along_one_axis_at_298_K_Å": {"Fe": 0.084, "V": 0.066, "O": 0.074}, "rms_displacement_along_one_axis_at_0_K_Å": {"Fe": 0.045, "V": 0.038, "O": 0.053}, "rms_displacement_by_axis_at_298_K_Å": {"Fe": {"c": 0.07, "perpendicular to c": 0.091}, "V": {"c": 0.067, "perpendicular to c": 0.065}, "O": {"c": 0.074, "perpendicular to c": 0.074}}}, "measured": ["Measured on FeV2O4 (Fd-3m): standard entropy 157 J/(mol K) (298 K).", "Measured on FeV2O4 (Fd-3m): standard entropy 37.5 cal/(mol K) (298 K)."], "structure": {"origin_choice": 2, "cell": {"a": 5.997, "c": 8.474}, "sites": [["Fe", "4a", 0, 0.25, 0.125], ["V", "8d", 0, 0, 0.5], ["O", "16f", 0.0079, 0.0209, 0.7363]], "relaxed_in": "r²SCAN+U (U = 2.5 eV on Fe and 1 eV on V)", "starting_structure": "a measured one from the Crystallography Open Database"}, "ground_state": {"method": "r²SCAN+U", "program": "dft", "energy_above_hull_meV_per_atom": 0, "magnetic_order": "ferrimagnetic"}, "notes_on_the_results": {"notes": ["For the interpolation, each force constant, apart from the dipoles' part, which is summed by Ewald's method, is shared among its pair's periodic images, with weights that fall as the seventh power of their distance, and the shares are then adjusted to meet Born and Huang's conditions of rotational invariance and zero stress. That leaves the modes at the superlattice's own wavevectors as they were calculated.", "The optical frequencies at Γ are without the shift of the longitudinal modes, which takes none above the highest.", "The zone's boundary is listed only where a wave doubles the cell. The softest mode there has 43% of its kinetic energy on V, 34% on Fe and 23% on O, and moves the atoms mostly perpendicular to c.", "The spectrum has no gap wider than 6 cm⁻¹.", "Its d or f orbitals are ordered, and how its modes split depends on which of their states the search found.", "The dispersion's lines are in the reciprocal axes of the conventional cell, and run from Γ up to the wave that doubles the primitive cell. A point with * is interpolated, which is least sure for the lowest branches, and can make a real mode imaginary, or an imaginary one real. At ζ = 0 the longitudinal modes have their shift for that direction. The moments make some equivalent directions unlike. Each line is only one of those, and its indices don't say which.", "The remaining notes are on the crystal's structure and ground state.", "The crystal's structure is within 0.1 Å of space group Fd-3m.", "The crystal's relaxation began in space group Fd-3m with 14 atoms in the primitive cell, and didn't keep that symmetry.", "The lowest calculated mixture of competing phases rests on the fitted energy of Fe, with which that metal's compounds are usually off by 0.1 eV for each of its atoms, and seldom by over 0.3. Alloys and other metal-rich compounds of Fe are left out in r²SCAN+U, and one of them might lower the mixture."]}, "run_times": {"this_property": ["r²SCAN+U single point, 215 runs (spin-polarised): from 28 s (14 atoms, 192 k-points) to 7.6 min (28 atoms, 96 k-points) on 16 vCPUs (AMD EPYC), summing to 6.0 h.", "PBEsol+U single point, 4 runs (14 atoms, spin-polarised): from 12 s (60 k-points, light settings) to 19 s (4×4×4 k-mesh) on 4 vCPUs (AMD EPYC), summing to 62 s.", "PBEsol+U search for the lowest filling of the orbitals, 2 runs (14 atoms, 3×3×3 k-mesh, spin-polarised, light settings): 10 to 43 s each on 4 vCPUs (AMD EPYC).", "PBEsol+U relaxation, 2 runs (14 atoms, spin-polarised): 20 s (7×7×7 k-mesh, 2 steps) and 22 s (4×4×4 k-mesh, 8 steps) on 16 vCPUs.", "PBEsol+U single point with band energies, 3 runs (14 atoms, 7×7×7 k-mesh, spin-polarised): from 19 s (bands at 15 k-points) to 32 s (bands at 230 k-points) on 16 vCPUs (AMD EPYC), summing to 77 s.", "PBEsol+U DFPT permittivity and Born charges with their ground state (14 atoms, 210 k-points, 480-point k-mesh for the field's response in a reduced basis, spin-polarised): 10 min on 16 vCPUs (AMD EPYC).", "phonopy, phonon spectrum and thermal properties from given force constants (14 atoms): 9 s on 4 vCPUs (AMD EPYC).", "phonopy, phonon spectrum and thermal properties from given force constants (14 atoms): 50 s on 1 vCPU (Intel Xeon).", "phonopy, phonon density of states from given force constants (14 atoms): 21 s on 1 vCPU (Intel Xeon).", "phonopy, phonon dispersion from given force constants (14 atoms): 1 s on 1 vCPU (Intel Xeon).", "Together these used 100 vCPU-hours."]}}